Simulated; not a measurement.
{"formula": "Ge2Se3", "space_group": "R-3m", "property": "surface energy and work function", "of": {"face": "(0 0 0 1)", "termination": "Se, with Ge at 1.41 Å beneath it as cut"}, "method": {"name": "r²SCAN+rVV10 on a slab", "program": "dft", "known_error": "In our r²SCAN tests, work functions were 0.2 eV too low on average and up to 0.7 (37 faces of 16 crystals), and five elements' mean surface energies within 21% of measurement; compounds' are untested."}, "notes": ["The surface stress is rough: in our test on one face of a metal, it went from 0.8 to 1.9 N/m with the mesh and the thickness.", "Layers, chains or molecules can stay where the learned potential left them, with forces under the limit, so the outer atoms' moves are unsure.", "The cut breaks no bond between nearest neighbours.", "The slab is bare and stoichiometric. A learned potential (PET-OMat) chose its cut and starting positions, from which r²SCAN+rVV10 relaxed it. A reconstruction may have been missed, and no other thickness was tried."], "structure": {"cell": {"a": 3.715, "c": 27.766}, "sites": [["Ge", "6c", 0, 0, 0.3951], ["Se", "3a", 0, 0, 0], ["Se", "6c", 0, 0, 0.2208]], "relaxed_in": "r²SCAN+rVV10", "starting_structure": "a calculated one from the Alexandria database", "slab": {"atoms": 10, "thickness_A": 18.5, "surface_cell": {"a": 3.72, "b": 3.72, "gamma": 120.0}}}, "values": {"surface_energy_J_per_m2": 0.18, "cleavage_energy_meV_per_A2": 22.0, "work_function_eV": 5.15, "tensile_surface_stress_averaged_over_directions_N_per_m": 0.0, "outer_atoms_move_out_from_slab_middle_A": {"Se": 0.01}}, "ground_state": {"method": "r²SCAN+rVV10", "program": "dft", "energy_above_hull_meV_per_atom": 75, "magnetic_order": "none"}, "run_times": {"this_property": ["The learned potential PET-OMat, first guess at the structure, which DFT may not use (5 atoms): 13 s on 4 vCPUs (AMD EPYC).", "The learned potential PET-OMat, screening and relaxations of candidate slabs, 3 runs (at most 112 atoms): from 73 s (1 face) to 2.8 min (13 faces) on 16 vCPUs (AMD EPYC), summing to 5.5 min.", "r²SCAN+rVV10 relaxation in a fixed cell (10 atoms, 100 k-points, cell with vacuum, 9 steps): 25 s on 4 vCPUs (Intel Xeon 6975P-C).", "r²SCAN+rVV10 single point, 2 runs: 13 s (10 atoms, 225 k-points, cell with vacuum) and 27 s (5 atoms, 1,800 k-points) on 4 vCPUs (Intel Xeon 6975P-C).", "r²SCAN+rVV10 relaxation in a fixed cell, 3 runs (cell with vacuum): from 69 s (30 atoms, 40 k-points, 6 steps) to 3.8 min (60 atoms, 20 k-points, 9 steps) on 16 vCPUs (AMD EPYC), summing to 6.5 min.", "r²SCAN+rVV10 single point, 5 runs: from 33 s (5 atoms, 1,980 k-points) to 1.7 min (60 atoms, 45 k-points, cell with vacuum) on 16 vCPUs (AMD EPYC), summing to 5.1 min.", "r²SCAN+rVV10 single point (5 atoms, 1,800 k-points): 58 s on 4 vCPUs (AMD EPYC).", "Together these used 4.7 vCPU-hours.", "These runs were for 4 cuts of its faces together."]}}